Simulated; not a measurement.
{"formula": "Ge", "space_group": "Fd-3m", "property": "a dopant's or impurity's charge states, levels and formation energy", "of": {"defect": "Co on Ge's site"}, "series": ["Guests on Ge's site in Ge (Fd-3m)", "Co on Ge's site in different crystals"], "results": {"r²SCAN": {"method": {"name": "r²SCAN supercell at one k-point, searched from several starting structures in PBEsol, corrected for its size, and set against HSE06's band edges, with the energies of the states that are stable or nearly so from a larger supercell of 128 atoms at four k-points", "program": "VASP 6.6.1 for the supercells and the alignment of the band edges, and our DFT code for the host's permittivities, gap in HSE06 and competing phases, with our own scripts for the search, the relaxations and the size correction", "known_error": "As it's run here, against 45 measured levels of 3d metals on a site (19 in Si or Ge), this method was 0.21 eV off on average, or 17% of the gap (101% at worst), and mostly too high, where guessing mid-gap is 24% off. Any that it didn't find in the gap (8) count as at its edge. That missed our pass mark, since it often mistook the change from one guest to another. As it's run here, 30 levels of 3d metals were 0.19 eV from measured ones on average, or 22% of their mean depth, and mostly too high. Any that it didn't find in the gap (1) count as at its edge. For impurities of all sorts it missed our pass mark in Ge, since it lacked over a fifth of the levels and it often mistook the change from one guest to another: 29 levels were 24% of the gap off on average, and mostly too high. The tests of the method as it's run here weren't blind: the calculation, and our rules for which values count, were refined after results on those cases had been seen, though nothing was fitted to them. With earlier builds and no larger supercell, a blind test passed our mark on 28 levels of Ti to Cu, nearly all in tetrahedral semiconductors, whose depths were 0.18 eV from measured ones on average (21% of the mean depth), though both in gaps of over 3.5 eV were 0.8 eV too high. Formation energies were checked only for 8 interstitial 3d metals in Si, and were 0.43 eV (16%) from measured ones on average, and mostly too low.", "formation_energies": "They are VASP's, all raised by 0.01 eV, which is our DFT code's difference from it on single points at a charge of −1, each with its own elements. That is because VASP's PAW files here are lighter."}, "values": {"host_band_gap_in_HSE06_eV": 0.76, "stable_charges": [0, -1, -2], "further_charges_may_be_stable": true, "transition_levels": [{"charges": "0/-1", "above_valence_band_eV": 0.22, "below_conduction_band_eV": 0.54}, {"charges": "-1/-2", "above_valence_band_eV": 0.57}], "formation_energy_with_fermi_level_at_valence_band_top_eV": {"+1": 2.22, "0": 1.79, "-1": 2.0, "-2": 2.57, "-3": 4.16}, "formation_energy_with_fermi_level_in_mid_gap_eV": 1.63, "growth_for_these_energies": {"favours_the_defect": "most", "chemical_potentials_from_elements_at_0_K_eV": {"Co": -0.25, "Ge": 0.0}, "in_equilibrium_with": ["solid CoGe (structure by analogy)"]}, "unpaired_electrons": {"0": 1, "-1": 2, "-2": null}}, "bader_charges": {"method": "Bader's partition of r²SCAN's density in our DFT code, on VASP's structures and spins, in units of e. They are usually much smaller than formal charges.", "by_the_cell's_charge": {"0": {"guest": 0.01, "atom_that_it_replaces": 0.0, "nearest_neighbours": [{"element": "Ge", "count": 4, "mean_charge": 0.01, "in_the_perfect_crystal": 0.0}]}, "−1": {"guest": 0.05, "atom_that_it_replaces": 0.0, "nearest_neighbours": [{"element": "Ge", "count": 4, "mean_charge": -0.01, "in_the_perfect_crystal": 0.0}]}, "−2": {"guest": 0.1, "atom_that_it_replaces": 0.0, "nearest_neighbours": [{"element": "Ge", "count": 4, "mean_charge": -0.03, "in_the_perfect_crystal": 0.0}]}}}, "second_code": {"method": "Our DFT code repeated the stable states in r²SCAN as single points on VASP's structures and spins, with its own PAW files and its own energies of the elements. It then searched each for a lower electronic state, with the spin free and the atoms held. The structures, the band edges, any change in a larger supercell and any hydrogen-like estimate are taken from the first calculation, so those aren't checked.", "levels_above_valence_band": {"(0/−1)": {"VASP_eV": 0.22, "dft_eV": 0.2, "difference_as_percent_of_the_gap": -2.5}, "(−1/−2)": {"VASP_eV": 0.57, "dft_eV": 0.55, "difference_as_percent_of_the_gap": -2.1}}, "formation_energy_from_the_elements_in_mid_gap": {"VASP_eV": 1.37, "dft_eV": 1.38, "difference_as_percent": 0.7}, "search_by_charge": {"0": "It found no state more than 0.05 eV lower.", "−1": "It found no state more than 0.05 eV lower.", "−2": "It found no state more than 0.05 eV lower."}}}, "HSE06": {"method": {"name": "HSE06 supercell at one k-point, with the atoms relaxed from where r²SCAN left them after a search in PBEsol, and corrected for its size, with r²SCAN's changes of energy in a larger supercell of 128 atoms at four k-points", "program": "Our DFT code, after the semilocal runs in VASP 6.6.1, with our own scripts for the search, the relaxations and the size correction", "known_error": "As it's run here, against 45 measured levels of 3d metals on a site (19 in Si or Ge), this method was 0.18 eV off on average, or 16% of the gap (101% at worst), where guessing mid-gap is 24% off. Any that it didn't find in the gap (7) count as at its edge. That missed our pass mark, since it often mistook the change from one guest to another. As it's run here, 30 levels of 3d metals were 0.18 eV from measured ones on average, or 21% of their mean depth. Any that it didn't find in the gap (5) count as at its edge. For impurities of all sorts it missed our pass mark in Ge, since it lacked over a fifth of the levels and it often mistook the change from one guest to another: 30 levels were 24% of the gap off on average, and mostly too high. The tests of the method as it's run here weren't blind: the calculation, and our rules for which values count, were refined after results on those cases had been seen, though nothing was fitted to them."}, "values": {"host_band_gap_eV": 0.76, "stable_charges": [0, -1, -2], "further_charges_may_be_stable": true, "transition_levels": [{"charges": "0/-1", "above_valence_band_eV": 0.09, "below_conduction_band_eV": 0.67}, {"charges": "-1/-2", "above_valence_band_eV": 0.41, "below_conduction_band_eV": 0.35}], "capture_of_a_carrier": {"check_of_the_relaxation_energy": {"method": "r²SCAN in VASP, on its own structures, corrected for each cell's size", "in_the_first_supercell_at_one_k_point_eV": 0.07, "in_128_atoms_with_four_k_points_eV": 0.02, "note": "With those four the defect's level is a partly filled band, which can hide a real Jahn–Teller distortion, so that cell's value may itself be too low."}, "charge_before": -2, "captures": "hole", "zero_phonon_line_eV": 0.41, "relaxation_energy_eV": 0.1, "mean_phonon_energy_meV": null, "huang_rhys_factor": null, "classical_barrier_to_nonradiative_capture_eV": 0.24, "emission_peak_if_radiative_eV": 0.31, "emission_width_at_300_K_eV": null}}}, "DD-RSH-CAM": {"method": {"name": "DD-RSH-CAM supercell at one k-point, with the atoms relaxed from where r²SCAN left them after a search in PBEsol, and corrected for its size, with r²SCAN's changes of energy in a larger supercell of 128 atoms at four k-points", "program": "Our DFT code, after the semilocal runs in VASP 6.6.1, with our own scripts for the search, the relaxations and the size correction", "known_error": "As it's run here, against 42 measured levels of 3d metals on a site (19 in Si or Ge), this method was 0.23 eV off on average, or 19% of the gap (89% at worst), where guessing mid-gap is 24% off. Any that it didn't find in the gap (7) count as at its edge. That missed our pass mark, since it often mistook the change from one guest to another. It gave no value for 3 more. As it's run here, 27 levels of 3d metals were 0.44 eV from measured ones on average, or 51% of their mean depth. We count that as a miss. Any that it didn't find in the gap (7) count as at its edge. It gave no value for 3 more, which may be the harder ones. For impurities of all sorts it missed our pass mark in Ge, since it lacked over a fifth of the levels and it often mistook the change from one guest to another: 30 levels were 23% of the gap off on average, and mostly too high. The tests of the method as it's run here weren't blind: the calculation, and our rules for which values count, were refined after results on those cases had been seen, though nothing was fitted to them."}, "values": {"host_band_gap_eV": 0.71, "stable_charges": [0, -1, -2], "further_charges_may_be_stable": true, "transition_levels": [{"charges": "0/-1", "above_valence_band_eV": 0.06, "below_conduction_band_eV": 0.66, "doubt": "Its hole may be widely spread, which in so small a cell makes it too deep"}, {"charges": "-1/-2", "above_valence_band_eV": 0.36, "below_conduction_band_eV": 0.35, "doubt": "Its hole may be widely spread, which in so small a cell makes it too deep"}]}}}, "formation_energy_from_the_elements_in_mid_gap": {"about": "The guest comes from its element at 0 K, and any atom that it replaces returns to its own, so no compound limits their chemical potentials. The Fermi level is in the middle of HSE06's gap, and each method has its own lowest charge there. The elements have r²SCAN's structures and magnetic orders in each method, but for weak moments and moves worth under 0.05 eV, and any change that r²SCAN found in a larger supercell is added in each. Unless it's noted otherwise, the r²SCAN and rev-vdW-DF2 values are VASP's, shifted by our DFT code's difference from it on single points in r²SCAN. The HSE06 value comes from the same code and supercells as its levels, with no dispersion forces. The rev-vdW-DF2 value comes from single points in VASP on r²SCAN's structures and spins, at each charge within 0.5 eV of the lowest in r²SCAN. HSE06's and rev-vdW-DF2's formation energies haven't been checked against measurements. The charge in mid-gap is −1 in r²SCAN, −1 in HSE06, 0 in rev-vdW-DF2. HSE06's value rests on elemental Co, and a hybrid is poorly suited to a magnetic metal.", "r²SCAN": {"program": "VASP, shifted towards our DFT code", "charge": -1, "energy_eV": 1.38}, "HSE06": {"program": "our DFT code", "charge": -1, "energy_eV": 1.22, "by_charge_with_fermi_level_at_valence_band_top_eV": {"0": 1.51, "−1": 1.6, "−2": 2.01}}, "rev-vdW-DF2": {"program": "VASP, shifted towards our DFT code", "charge": 0, "energy_eV": 1.12}, "agreement": {"on_the_sign": "they agree", "spread_eV": 0.26, "spread_as_percent_of_the_mean_size": 21}}, "explaining_quantities": {"about": "These are for the first supercell, and the charges that came out stable, except those whose energy is only an estimate. Each functional relaxes from the last one's structure, and stops once it's predicted to gain under 8 meV more (16 in r²SCAN, after its first step), so distances may be a few hundredths of an Å off its own minimum, or still the last one's. One k-point can split bonds that should be equal, by as much as 6% for a soft centre in a narrow gap, and so a splitting of that size doesn't show a real distortion. A guest's move off its site may be false too. Orbitals are Kohn–Sham ones at the supercell's one k-point, which misses the band edges, and count from that functional's own valence-band top with no correction for the cell's charge, so they aren't transition levels. The nearest atoms needn't all be bonded.", "host_band_edges_on_r²SCAN's_structure_with_the_mean_potentials_aligned": {"r²SCAN": {"valence_band_top_eV": 0.0, "conduction_band_bottom_eV": 0.39}, "HSE06": {"valence_band_top_eV": -0.14, "conduction_band_bottom_eV": 0.62}}, "host_static_permittivity_in_r²SCAN_principal_values": [17.6, 17.6, 17.6], "r²SCAN": {"moments_and_shares": "within VASP's atomic spheres", "nearest_atoms_of_the_replaced_atom_Å": {"Ge": [2.45, 2.45, 2.46, 2.46]}, "by_charge": {"0": {"nearest_atoms_Å": {"Ge": [2.29, 2.29, 2.31, 2.32]}, "guest_off_its_site_Å": 0.03, "largest_move_of_a_host_atom_Å": 0.21, "the_cell's_moment_μB": 1, "moment_on_the_guest_μB": 1.2, "highest_filled_orbital": {"eV": -0.39, "percent_on_the_guest": 16}, "lowest_empty_orbital": {"eV": 0.02, "percent_on_the_guest": 28}}, "-1": {"nearest_atoms_Å": {"Ge": [2.29, 2.29, 2.3, 2.3]}, "guest_off_its_site_Å": 0.06, "largest_move_of_a_host_atom_Å": 0.21, "the_cell's_moment_μB": 2, "moment_on_the_guest_μB": 1.58, "highest_filled_orbital": {"eV": -0.21, "percent_on_the_guest": 22}, "lowest_empty_orbital": {"eV": 0.49, "percent_on_the_guest": 21}}, "-2": {"is_settled": false, "nearest_atoms_Å": {"Ge": [2.29, 2.29, 2.29, 2.29]}, "guest_off_its_site_Å": 0.07, "largest_move_of_a_host_atom_Å": 0.22, "the_cell's_moment_μB": 3, "moment_on_the_guest_μB": 1.86, "highest_filled_orbital": {"eV": 0.34, "percent_on_the_guest": 18}, "lowest_empty_orbital": {"eV": 0.77, "percent_on_the_guest": 51}}}}, "HSE06": {"moments_and_shares": "Hirshfeld's and Voronoi's, in our DFT code", "nearest_atoms_of_the_replaced_atom_Å": {"Ge": [2.45, 2.45, 2.46, 2.46]}, "by_charge": {"0": {"nearest_atoms_Å": {"Ge": [2.39, 2.4, 2.42, 2.42]}, "guest_off_its_site_Å": 0.05, "largest_move_of_a_host_atom_Å": 0.13, "the_cell's_moment_μB": 1, "moment_on_the_guest_μB": 1.98, "highest_filled_orbital": {"eV": -0.38, "percent_on_the_guest": 8}, "lowest_empty_orbital": {"eV": 0.15, "percent_on_the_guest": 15}}, "-1": {"nearest_atoms_Å": {"Ge": [2.36, 2.36, 2.38, 2.38]}, "guest_off_its_site_Å": 0.06, "largest_move_of_a_host_atom_Å": 0.14, "the_cell's_moment_μB": 2, "moment_on_the_guest_μB": 2.16, "highest_filled_orbital": {"eV": -0.34, "percent_on_the_guest": 14}, "lowest_empty_orbital": {"eV": 0.6, "percent_on_the_guest": 12}}, "-2": {"nearest_atoms_Å": {"Ge": [2.33, 2.33, 2.34, 2.34]}, "guest_off_its_site_Å": 0.07, "largest_move_of_a_host_atom_Å": 0.17, "the_cell's_moment_μB": 3, "moment_on_the_guest_μB": 2.31, "highest_filled_orbital": {"eV": 0.15, "percent_on_the_guest": 10}, "lowest_empty_orbital": {"eV": 1.41, "percent_on_the_guest": 18}}}}, "DD-RSH-CAM": {"moments_and_shares": "Hirshfeld's and Voronoi's, in our DFT code", "nearest_atoms_of_the_replaced_atom_Å": {"Ge": [2.45, 2.45, 2.46, 2.46]}, "by_charge": {"0": {"nearest_atoms_Å": {"Ge": [2.44, 2.46, 2.48, 2.48]}, "guest_off_its_site_Å": 0.04, "largest_move_of_a_host_atom_Å": 0.07, "the_cell's_moment_μB": 1, "moment_on_the_guest_μB": 2.51, "highest_filled_orbital": {"eV": -0.21, "percent_on_the_guest": 5}, "lowest_empty_orbital": {"eV": 0.04, "percent_on_the_guest": 13}}, "-1": {"nearest_atoms_Å": {"Ge": [2.41, 2.41, 2.44, 2.44]}, "guest_off_its_site_Å": 0.06, "largest_move_of_a_host_atom_Å": 0.09, "the_cell's_moment_μB": 2, "moment_on_the_guest_μB": 2.65, "highest_filled_orbital": {"eV": -0.18, "percent_on_the_guest": 5}, "lowest_empty_orbital": {"eV": 0.51, "percent_on_the_guest": 9}}, "-2": {"nearest_atoms_Å": {"Ge": [2.41, 2.41, 2.41, 2.41]}, "guest_off_its_site_Å": 0.02, "largest_move_of_a_host_atom_Å": 0.07, "the_cell's_moment_μB": 3, "moment_on_the_guest_μB": 2.76, "highest_filled_orbital": {"eV": 0.14, "percent_on_the_guest": 8}, "lowest_empty_orbital": {"eV": 1.34, "percent_on_the_guest": 0}}}}}, "structure": {"host": {"relaxed_in": "r²SCAN", "relaxed_by": "our DFT code", "origin_choice": 2, "cell": {"a": 5.676}, "sites": [["Ge", "8a", 0.125, 0.125, 0.125]], "starting_structure": "a measured one from the Crystallography Open Database"}, "defect_in_r²SCAN": {"supercell_vectors_Å": [[8.515, -8.515, 0.0], [8.515, 0.0, 8.515], [0.0, -8.515, 8.515]], "the_16_nearest_atoms_from_the_guest_by_charge_Å": {"0": [["Ge", -1.35, -1.35, -1.27], ["Ge", 1.35, 1.34, -1.28], ["Ge", 1.37, -1.37, 1.27], ["Ge", -1.37, 1.36, 1.28], ["Ge", 0.01, 2.82, 2.76], ["Ge", 0.01, -2.82, 2.76], ["Ge", -2.82, 0.01, 2.77], ["Ge", 2.83, 0.0, 2.76], ["Ge", -2.81, -0.01, -2.83], ["Ge", 0.0, -2.82, -2.83], ["Ge", 0.03, 2.82, -2.83], ["Ge", 2.83, 0.03, -2.83], ["Ge", -2.84, -2.85, -0.05], ["Ge", -2.84, 2.85, -0.08], ["Ge", 2.85, 2.84, -0.06], ["Ge", 2.86, -2.84, -0.08]], "-1": [["Ge", -1.3, -1.29, -1.38], ["Ge", 1.3, 1.3, -1.37], ["Ge", 1.34, -1.32, 1.33], ["Ge", -1.33, 1.34, 1.33], ["Ge", 0.02, -2.82, 2.77], ["Ge", -2.82, 0.02, 2.77], ["Ge", -2.8, -2.8, -0.12], ["Ge", 0.0, 2.84, 2.77], ["Ge", 2.84, 0.0, 2.77], ["Ge", 2.82, -2.8, -0.07], ["Ge", -2.8, 2.81, -0.07], ["Ge", 2.81, 2.81, -0.12], ["Ge", -0.02, -2.81, -2.89], ["Ge", 0.04, 2.82, -2.88], ["Ge", -2.81, -0.02, -2.89], ["Ge", 2.82, 0.04, -2.88]], "-2, not settled": [["Ge", -1.35, 1.37, 1.25], ["Ge", -1.29, -1.29, -1.39], ["Ge", 1.29, 1.29, -1.38], ["Ge", 1.36, -1.35, 1.25], ["Ge", -2.81, 0.05, 2.74], ["Ge", 0.05, -2.82, 2.74], ["Ge", 2.83, -0.03, 2.74], ["Ge", -0.03, 2.83, 2.74], ["Ge", -2.8, -2.8, -0.13], ["Ge", 2.81, 2.81, -0.13], ["Ge", 2.84, -2.83, -0.06], ["Ge", -2.83, 2.84, -0.06], ["Ge", -2.81, -0.02, -2.88], ["Ge", -0.02, -2.81, -2.88], ["Ge", 2.81, 0.04, -2.88], ["Ge", 0.04, 2.82, -2.88]]}}}, "notes": {"on all the methods": ["Charges from +1 to −3 were calculated, in a supercell of 54 atoms whose images lie 12.0 Å apart. There, at one mean-value k-point, away from Γ, VASP relaxed 43 defect structures with PBEsol, and then, with r²SCAN, the best at each charge that the defect held. A relaxation stops, often at its first step in the second functional, once it is predicted to gain under 4 meV more in the first or 8 meV in the second (16 after its first step), and that gain is counted. One that runs out of steps may have up to 50 meV left. The size correction (after Kumagai and Oba) uses a static permittivity of 17.6. Across a direct gap of only 0.35 eV that permittivity may be too large, and so the correction too small. Of the structures in PBEsol, 16 began from random distortions, at charges of +1, 0, −1 and −2. Where PBEsol left other forms near the best there, the lowest few were relaxed in r²SCAN too. That stage found no clearly lower state that is counted. At the end the best structure was also tried with the net moment that a hybrid had found in a first pass: 3 μB at −2. That one was relaxed in r²SCAN in the first supercell and, if it was sound there, in the larger one, which decides. That lowered r²SCAN's own state by 0.26 eV at −2. No such find was supplied at other charges, whose changes in the larger supercell stay as they were.", "Only the nearest neighbours are listed, so longer bonds may be left out.", "Every value leaves out spin–orbit coupling, which in r²SCAN narrows the host's gap by 0.09 eV (26%).", "The host was relaxed with its symmetry kept. On a coarser k-mesh that both codes took, VASP's gap with the supercell's PAW files differs from our DFT code's in HSE06 by −0.033 eV (−4.3%), and in DD-RSH-CAM by −0.028 eV (−4.0%).", "DD-RSH-CAM's share of exact exchange comes from the electronic permittivity in r²SCAN, and wasn't made self-consistent. Fitted to the screening in the random-phase approximation on r²SCAN's bands, its inverse range is 1.20 Å⁻¹.", "On r²SCAN's lattice Ge's conduction-band bottom lies at Γ in r²SCAN, and in HSE06 the valleys at Γ and L are level to within 0.01 eV. A shallow donor's estimate takes the mass at Γ, which is much lighter, so it is too shallow.", "The search can still miss a lower structure. In 91 settled defects of a random sample, twelve further random starting structures at each charge that they held lowered the least energy at some Fermi level by over 0.1 eV in 11, in r²SCAN's first supercell. The median of those falls was 0.4 eV (17% of the gap), and the largest 1.9 eV. Counting unstable charges too, 27 of 424 states fell by over 0.1 eV. This record's values include no such further random structures.", "To scale any error here, 0.1 eV is 13% of this crystal's gap in HSE06. The tests and other runs of ours that the methods' notes cite mostly used earlier builds of the programs."], "on r²SCAN": ["Aligned by the mean electrostatic potential, HSE06's valence-band top lies 0.14 eV below r²SCAN's, and its conduction-band bottom 0.23 eV above r²SCAN's, whose gap is 0.39 eV with the supercell's settings. Unless it is said below, a deep level stays put while those edges move, so its depth changes by that edge's shift.", "With r²SCAN, VASP also relaxed the states that are stable or nearly so in a larger supercell, of 128 atoms whose images lie 16.1 Å apart, and corrected them likewise. That changed their energies by +0.08 eV at 0, +0.20 eV at −1 and +0.01 eV at −2. In that cell they and the perfect crystal were last relaxed with four k-points in place of one, which by itself changed their energies by up to 0.12 eV. The results include those changes, while the structures and the relaxation that follows a capture are the first cell's. Any other charge takes the change of the nearest one that was repeated. Counting from the valence-band top, the first cell alone gave (0/−1) at 0.10 eV; (−1/−2) at 0.76 eV. A still larger cell might move (0/−1), (−1/−2) and the formation energy by up to as much again, either way.", "No positive state was found to be stable in the gap (though the crossing (+1/0) lies only 0.44 eV inside the valence band).", "At a charge of −1, with two unpaired electrons and 82% of the atoms' spin on one Co, it has 4 Ge at 2.30 Å, where Ge had 4 Ge at 2.46 Å. At a charge of −2, with three unpaired electrons and 77% of the atoms' spin on one Co, it has 4 Ge at 2.29 Å, where Ge had 4 Ge at 2.46 Å. At a charge of 0, with one unpaired electron and 78% of the atoms' spin on one Co, it has 4 Ge at 2.29 to 2.32 Å, where Ge had 4 Ge at 2.46 Å.", "At a charge of 0 the defect can capture an electron from the conduction-band bottom, which frees 0.54 eV. The atoms then move, by 2.5 amu^½ Å in mass-weighted distance, and give 0.15 eV to phonons. By the forces that set off that motion, the phonons' mean energy is 23 meV. Any error in HSE06's gap passes into these energies. This isn't the light of a transition within Co's own d or f shells, which wasn't calculated. In our tests of an earlier version of this method in GaN, emission peaks were 0.15 to 0.9 eV too low, or 4 to 26% of its gap. In r²SCAN a larger supercell with four k-points makes the relaxation energy 60% lower. With those four the defect's level is a partly filled band, which can hide a real Jahn–Teller distortion, so that cell's value may itself be too low. Neither cell's value is known to be right. This capture's own is the first cell's, so it and the distance, Huang–Rhys factor, barrier and emission that go with it can't be trusted. The zero-phonon line doesn't depend on it.", "Where Co has a partly filled d or f shell, its levels are less sure, since r²SCAN misplaces such a shell. The spin isn't settled, since in the first supercell, with one unpaired electron the charge of −2 lies only about 0.01 eV higher than with three. That near the conduction-band bottom, and at so high a charge, (−1/−2) may not lie in the gap at all, given the error of the correction for the cell's size.", "At a charge of −3, where it isn't stable, the last carriers may be the band's own, which only so small a cell holds near the defect. The level (−1/−2) lies inside r²SCAN's own conduction band, and would leave the gap if it moved with that edge to HSE06's.", "The chemical potentials rest on energies at 0 K in r²SCAN, by our DFT code, of the elements, the host and any competing phases, each relaxed within its symmetry and searched for lower magnetic states in small cells. Those phases were picked from lists of known and predicted crystals by earlier calculations and learned potentials' estimates, so one may have been missed. Unmeasured cells that seem to be only the host with a little of the guest weren't counted."], "on HSE06": ["Our DFT code then relaxed the perfect cell and eight of the defect's structures in HSE06, on the same lattice. The perfect cell's atoms hardly moved. The valence-band top is the perfect cell's highest level, moved by HSE06's step from its k-point to the true top, and the gap of 0.8 eV is HSE06's by our DFT code.", "At each structure's end our DFT code searched for a lower electronic state, with the net spin free. The atoms were held in that search, so it can miss a state that is lower only once they have moved. At a charge of +1 it found a state 0.47 eV lower, with a net moment of 2.0 μB, which isn't counted, since a carrier is in a band or a wide orbital there, which gains too much by exchange with itself in so small a cell.", "With r²SCAN, VASP also relaxed the states that are stable or nearly so in a larger supercell, of 128 atoms whose images lie 16.1 Å apart, and corrected them likewise. That changed their energies by +0.08 eV at 0, +0.20 eV at −1 and +0.01 eV at −2. In that cell they and the perfect crystal were last relaxed with four k-points in place of one, which by itself changed their energies by up to 0.12 eV. HSE06 wasn't run in that cell, and its energies at those charges are given the same changes. A still larger cell might move a level by up to as much again, either way. Any other charge takes the change of the nearest one that was repeated.", "As the Fermi level rises through the gap, the defect's charge goes from 0 to −1, then −2. (0/−1) lies 0.09 eV above the valence-band top and 0.67 eV below the conduction-band bottom. (−1/−2) lies 0.41 eV above the valence-band top and 0.35 eV below the conduction-band bottom. No positive state was found to be stable in the gap.", "Counting from the valence-band top, the study from r²SCAN's energies, in the same gap, has (0/−1) at 0.22 eV; (−1/−2) at 0.57 eV.", "At a charge of −1, with two unpaired electrons and 83% of the atoms' spin on one Co, it has 4 Ge at 2.37 Å, where Ge had 4 Ge at 2.46 Å. At a charge of 0, with one unpaired electron and 66% of the atoms' spin on one Co, it has 4 Ge at 2.39 to 2.42 Å, where Ge had 4 Ge at 2.46 Å. At a charge of −2, with three unpaired electrons and 77% of the atoms' spin on one Co, it has 4 Ge at 2.34 Å, where Ge had 4 Ge at 2.46 Å.", "The defect's own relaxation in HSE06 gained 0.05 eV at +1, 0.17 eV at 0, 0.11 eV at −1, 0.09 eV at −2 and 0.10 eV at −3.", "At a charge of −2 the defect can capture a hole from the valence-band top, which frees 0.41 eV. The atoms then move, by 1.8 amu^½ Å in mass-weighted distance, and give 0.10 eV to phonons, so the emission peaks at 0.31 eV. The two states' parabolas cross 0.24 eV up, which is the classical barrier to capture without light. Any error in HSE06's gap passes into these energies. With the atoms held, the captured hole's level lies near its band as the supercell's own run has that, which needn't be at the edge from which these energies count. So it may be mixed with that band's states, which would weaken the forces, and the phonons' energy, the Huang–Rhys factor and any emission's width aren't settled. This isn't the light of a transition within Co's own d or f shells, which wasn't calculated. This hybrid's light, as it's calculated here, wasn't checked against measurement.", "Where Co has a partly filled d or f shell, its levels are less sure, since its starting structures and spins come from semilocal functionals, and a hybrid too can misplace such a shell."], "on DD-RSH-CAM": ["Our DFT code then relaxed the perfect cell and eight of the defect's structures in DD-RSH-CAM, on the same lattice. The perfect cell's atoms hardly moved. The valence-band top is the perfect cell's highest level, moved by DD-RSH-CAM's step from its k-point to the true top, and the gap of 0.7 eV is DD-RSH-CAM's by our DFT code. DD-RSH-CAM's share of exact exchange falls from 100% at short range to 6% at long range, which is the inverse of the crystal's electronic permittivity, and is half way between at 0.4 Å.", "A carrier is widely spread in the hybrid. In so small a cell such a hole's exchange with itself and the size correction tend to make its level too deep, and it may really be shallow.", "At each structure's end our DFT code searched for a lower electronic state, with the net spin free. The atoms were held in that search, so it can miss a state that is lower only once they have moved. At a charge of +1 it found a state 2.36 eV lower, with a net moment of 2.0 μB, which isn't counted, since a carrier is in a band or a wide orbital there, which gains too much by exchange with itself in so small a cell. At a charge of −2 the state that counts is that search's, with three unpaired electrons, and lies 1.05 eV below the state with one unpaired electron from which the search began, which is part of its gain on relaxing. At a charge of −3 it found a state 1.83 eV lower, with a net moment of 2.0 μB, which isn't counted, since a carrier is in a band or a wide orbital there, which gains too much by exchange with itself in so small a cell.", "With r²SCAN, VASP also relaxed the states that are stable or nearly so in a larger supercell, of 128 atoms whose images lie 16.1 Å apart, and corrected them likewise. That changed their energies by +0.08 eV at 0, +0.20 eV at −1 and +0.01 eV at −2. In that cell they and the perfect crystal were last relaxed with four k-points in place of one, which by itself changed their energies by up to 0.12 eV. DD-RSH-CAM wasn't run in that cell, and its energies at those charges are given the same changes. A still larger cell might move a level by up to as much again, either way. Any other charge takes the change of the nearest one that was repeated.", "As the Fermi level rises through the gap, the defect's charge goes from 0 to −1, then −2. (0/−1) lies 0.06 eV above the valence-band top and 0.66 eV below the conduction-band bottom. (−1/−2) lies 0.36 eV above the valence-band top and 0.35 eV below the conduction-band bottom. No positive state was found to be stable in the gap.", "Counting from the valence-band top, the study from r²SCAN's energies, in HSE06's gap of 0.8 eV, has (0/−1) at 0.22 eV; (−1/−2) at 0.57 eV. That puts (0/−1) 0.54 eV and (−1/−2) 0.19 eV below HSE06's conduction-band bottom.", "At a charge of −1, with two unpaired electrons and 80% of the atoms' spin on one Co, it has 4 Ge at 2.41 to 2.44 Å, where Ge had 4 Ge at 2.46 Å. At a charge of 0, with one unpaired electron and 62% of the atoms' spin on one Co, it has 4 Ge at 2.44 to 2.48 Å, where Ge had 4 Ge at 2.46 Å. At a charge of −2, with three unpaired electrons and 92% of the atoms' spin on one Co, it has 4 Ge at 2.41 Å, where Ge had 4 Ge at 2.46 Å.", "The defect's own relaxation in DD-RSH-CAM gained 0.28 eV at +1, 0.54 eV at 0, 0.39 eV at −1, 1.33 eV at −2 and 0.33 eV at −3. At a charge of 0 and −1 a carrier has a wide orbital, which in so small a cell gains up to 0.10 eV too much by exchange with itself, so it may be bound that much less.", "The following capture's numbers are only for information, and aren't settled, since a carrier has a wide orbital, which so small a cell confines. At a charge of −2 the defect can capture a hole from the valence-band top, which frees 0.36 eV. The atoms then move, by 1.6 amu^½ Å in mass-weighted distance, and give 0.09 eV to phonons, so the emission peaks at 0.27 eV. By the forces that set off that motion, the phonons' mean energy is 28 meV, and so the Huang–Rhys factor is 3.3. That makes the band 0.12 eV wide at half its height in the cold, and 0.17 eV at 300 K. The two states' parabolas cross 0.19 eV up, which is the classical barrier to capture without light. Any error in DD-RSH-CAM's gap passes into these energies.", "Where Co has a partly filled d or f shell, its levels are less sure, since its starting structures and spins come from semilocal functionals, and a hybrid too can misplace such a shell."]}, "run_times": ["HSE06 single point, with a search for lower states, in our DFT code (54 atoms): 10 s on one H200.", "HSE06 relaxation, with a search for lower states, in our DFT code, 7 runs (54 atoms): 13 to 37 s each on one H200.", "HSE06 band edges of the host in our DFT code (2 atoms): 6 s on 16 vCPUs (AMD EPYC).", "HSE06 relaxation, with a search for lower states, in our DFT code, 2 runs (54 atoms): 35 to 41 s each on one H100.", "DD-RSH-CAM single point, with a search for lower states, in our DFT code (54 atoms): 28 s on one H200.", "DD-RSH-CAM relaxation, with a search for lower states, in our DFT code, 7 runs (54 atoms): 13 to 104 s each on one H200.", "DD-RSH-CAM band edges of the host in our DFT code (2 atoms): 6 s on 16 vCPUs (AMD EPYC).", "DD-RSH-CAM relaxation, with a search for lower states, in our DFT code, 2 runs (54 atoms): 55 to 87 s each on one H100.", "HSE06 single point, with a search for lower states, in our DFT code (54 atoms): 437 s on 8 vCPUs (AMD EPYC).", "DD-RSH-CAM single point, with a search for lower states, in our DFT code (54 atoms): 834 s on 8 vCPUs (AMD EPYC).", "HSE06 single point of a reference in our DFT code, 2 runs (2 atoms): 22 to 239 s each on 8 vCPUs (AMD EPYC).", "r²SCAN single point, with a search for lower states, in our DFT code, 4 runs (54 atoms): 46 to 138 s each on 8 vCPUs (AMD EPYC).", "r²SCAN single point of a reference in our DFT code, 2 runs (2 atoms): 3 to 28 s each on 8 vCPUs (AMD EPYC)."]}